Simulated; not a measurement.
{"formula": "Bi2Te3", "space_group": "R-3m", "property": "a dopant's or impurity's charge states, levels and formation energy", "of": {"defect": "Pd on Bi's site"}, "series": ["Guests on Bi's site in Bi2Te3 (R-3m)", "Pd on Bi's site in different crystals"], "results": {"r²SCAN+rVV10": {"method": {"name": "r²SCAN+rVV10 supercell at one k-point, searched from several starting structures in PBEsol, corrected for its size, and set against HSE06's band edges, with the energies of the states that are stable or nearly so from a larger supercell of 95 atoms at four k-points", "program": "VASP 6.6.1 for the supercells and the alignment of the band edges, and our DFT code for the host's permittivities, gap in HSE06 and competing phases, with our own scripts for the search, the relaxations and the size correction", "known_error": "As it's run here, against 33 measured levels of 4d and 5d metals on a site (21 in Si or Ge), this method was 0.18 eV off on average, or 14% of the gap (35% at worst), and mostly too high, where guessing mid-gap is 26% off. Any that it didn't find in the gap (5) count as at its edge. That passed our mark. For impurities of all sorts it missed our pass mark in Ge, since it lacked over a fifth of the levels and it often mistook the change from one guest to another: 29 levels were 24% of the gap off on average, and mostly too high. The tests of the method as it's run here weren't blind: the calculation, and our rules for which values count, were refined after results on those cases had been seen, though nothing was fitted to them. Formation energies were checked only for 8 interstitial 3d metals in Si, and were 0.43 eV (16%) from measured ones on average, and mostly too low.", "formation_energies": "They are VASP's, all raised by 0.01 eV, which is our DFT code's difference from it on single points at a charge of 0, each with its own elements. That is because VASP's PAW files here are lighter."}, "values": {"host_band_gap_in_HSE06_eV": 0.84, "stable_charges": [1, 0, -1, -3], "further_charges_may_be_stable": true, "transition_levels": [{"charges": "+1/0", "above_valence_band_eV": null, "below_conduction_band_eV": null}, {"charges": "0/-1", "above_valence_band_eV": 0.51, "below_conduction_band_eV": 0.33}, {"charges": "-1/-3", "above_valence_band_eV": 0.69, "below_conduction_band_eV": 0.16}], "formation_energy_with_fermi_level_at_valence_band_top_eV": {"+1": null, "0": 1.23, "-1": 1.74, "-2": 2.51, "-3": 3.11}, "formation_energy_with_fermi_level_in_mid_gap_eV": 1.23, "growth_for_these_energies": {"favours_the_defect": "most", "chemical_potentials_from_elements_at_0_K_eV": {"Pd": -0.54, "Bi": -0.29}, "in_equilibrium_with": ["solid PdTe₂ from the Materials Project", "solid BiPdTe from the Materials Project"]}, "unpaired_electrons": {"+1": 0, "0": 1, "-1": null, "-3": 0}, "capture_of_a_carrier": {"check_of_the_relaxation_energy": {"method": "r²SCAN+rVV10 in VASP, on its own structures, corrected for each cell's size", "in_the_first_supercell_at_one_k_point_eV": 0.21, "in_95_atoms_with_four_k_points_eV": 0.18}, "charge_before": -1, "captures": "hole", "zero_phonon_line_eV": 0.51, "relaxation_energy_eV": 0.21, "mean_phonon_energy_meV": 8, "huang_rhys_factor": 25.4, "classical_barrier_to_nonradiative_capture_eV": 0.11, "emission_peak_if_radiative_eV": 0.3, "emission_width_at_300_K_eV": 0.24}}, "bader_charges": {"method": "Bader's partition of r²SCAN+rVV10's density in our DFT code, on VASP's structures and spins, in units of e. They are usually much smaller than formal charges.", "by_the_cell's_charge": {"+1": {"guest": -0.01, "atom_that_it_replaces": 0.74, "nearest_neighbours": [{"element": "Te", "count": 6, "mean_charge": -0.35, "in_the_perfect_crystal": -0.54}]}, "0": {"guest": 0.01, "atom_that_it_replaces": 0.74, "nearest_neighbours": [{"element": "Te", "count": 6, "mean_charge": -0.4, "in_the_perfect_crystal": -0.54}]}, "−1": {"guest": -0.05, "atom_that_it_replaces": 0.74, "nearest_neighbours": [{"element": "Te", "count": 6, "mean_charge": -0.43, "in_the_perfect_crystal": -0.54}]}, "−3": {"guest": -0.29, "atom_that_it_replaces": 0.74, "nearest_neighbours": [{"element": "Bi", "count": 2, "mean_charge": 0.69, "in_the_perfect_crystal": 0.74}, {"element": "Te", "count": 3, "mean_charge": -0.42, "in_the_perfect_crystal": -0.5}]}}}, "second_code": {"method": "Our DFT code repeated the stable states in r²SCAN+rVV10 as single points on VASP's structures and spins, with its own PAW files and its own energies of the elements. It then searched each for a lower electronic state, with the spin free and the atoms held. The structures, the band edges, any change in a larger supercell and any hydrogen-like estimate are taken from the first calculation, so those aren't checked.", "levels_above_valence_band": {"(0/−1)": {"VASP_eV": 0.51, "dft_eV": 0.51, "difference_as_percent_of_the_gap": -0.6}, "(−1/−3)": {"VASP_eV": 0.69, "dft_eV": 0.69, "difference_as_percent_of_the_gap": 0.4}}, "formation_energy_from_the_elements_in_mid_gap": {"VASP_eV": 0.98, "dft_eV": 0.99, "difference_as_percent": 0.6}, "search_by_charge": {"+1": "It found no state more than 0.05 eV lower.", "0": "It found no state more than 0.05 eV lower.", "−1": "It found no state more than 0.05 eV lower.", "−3": "It found no state more than 0.05 eV lower."}}}, "HSE06": {"method": {"name": "HSE06 supercell at one k-point, with the atoms relaxed from where r²SCAN+rVV10 left them after a search in PBEsol, and corrected for its size, with r²SCAN+rVV10's changes of energy in a larger supercell of 95 atoms at four k-points", "program": "Our DFT code, after the semilocal runs in VASP 6.6.1, with our own scripts for the search, the relaxations and the size correction", "known_error": "As it's run here, against 33 measured levels of 4d and 5d metals on a site (21 in Si or Ge), this method was 0.12 eV off on average, or 10% of the gap (32% at worst), and mostly too high, where guessing mid-gap is 26% off. Any that it didn't find in the gap (6) count as at its edge. That passed our mark. For impurities of all sorts it missed our pass mark in Ge, since it lacked over a fifth of the levels and it often mistook the change from one guest to another: 30 levels were 24% of the gap off on average, and mostly too high. The tests of the method as it's run here weren't blind: the calculation, and our rules for which values count, were refined after results on those cases had been seen, though nothing was fitted to them."}, "values": {"host_band_gap_eV": 0.86, "stable_charges": [1, 0, -1, -3], "transition_levels": [{"charges": "+1/0", "above_valence_band_eV": 0.28, "below_conduction_band_eV": 0.58}, {"charges": "0/-1", "above_valence_band_eV": 0.39, "below_conduction_band_eV": 0.48}, {"charges": "-1/-3", "above_valence_band_eV": 0.68, "below_conduction_band_eV": 0.19}]}}, "DD-RSH-CAM": {"method": {"name": "DD-RSH-CAM supercell at one k-point, with the atoms relaxed from where r²SCAN+rVV10 left them after a search in PBEsol, and corrected for its size, with r²SCAN+rVV10's changes of energy in a larger supercell of 95 atoms at four k-points", "program": "Our DFT code, after the semilocal runs in VASP 6.6.1, with our own scripts for the search, the relaxations and the size correction", "known_error": "As it's run here, against 31 measured levels of 4d and 5d metals on a site (21 in Si or Ge), this method was 0.17 eV off on average, or 13% of the gap (32% at worst), and mostly too high, where guessing mid-gap is 25% off. Any that it didn't find in the gap (6) count as at its edge. That passed our mark. It gave no value for 2 more. For impurities of all sorts it missed our pass mark in Ge, since it lacked over a fifth of the levels and it often mistook the change from one guest to another: 30 levels were 23% of the gap off on average, and mostly too high. The tests of the method as it's run here weren't blind: the calculation, and our rules for which values count, were refined after results on those cases had been seen, though nothing was fitted to them."}, "values": {"host_band_gap_eV": 0.7, "stable_charges": [1, 0, -1, -2, -3], "transition_levels": [{"charges": "+1/0", "above_valence_band_eV": 0.09, "below_conduction_band_eV": 0.6}, {"charges": "0/-1", "above_valence_band_eV": 0.23, "below_conduction_band_eV": 0.46}, {"charges": "-1/-2", "above_valence_band_eV": 0.54, "below_conduction_band_eV": 0.15}, {"charges": "-2/-3", "above_valence_band_eV": 0.57, "below_conduction_band_eV": 0.12}]}}}, "formation_energy_from_the_elements_in_mid_gap": {"about": "The guest comes from its element at 0 K, and any atom that it replaces returns to its own, so no compound limits their chemical potentials. The Fermi level is in the middle of HSE06's gap, and each method has its own lowest charge there. The elements have r²SCAN's structures and magnetic orders in each method, but for weak moments and moves worth under 0.05 eV, and any change that r²SCAN found in a larger supercell is added in each. Unless it's noted otherwise, the r²SCAN and rev-vdW-DF2 values are VASP's, shifted by our DFT code's difference from it on single points in r²SCAN. The HSE06 value comes from the same code and supercells as its levels, with no dispersion forces. The rev-vdW-DF2 value comes from single points in VASP on r²SCAN's structures and spins, at each charge within 0.5 eV of the lowest in r²SCAN. HSE06's and rev-vdW-DF2's formation energies haven't been checked against measurements. The charge in mid-gap is 0 in r²SCAN+rVV10, −1 in HSE06, 0 in rev-vdW-DF2. HSE06's value rests on elemental Pd, and a hybrid is poorly suited to a metal with partly filled d bands.", "r²SCAN+rVV10": {"program": "VASP, shifted towards our DFT code", "charge": 0, "energy_eV": 0.99}, "HSE06": {"program": "our DFT code", "charge": -1, "energy_eV": 0.58, "by_charge_with_fermi_level_at_valence_band_top_eV": {"+1": 0.34, "0": 0.62, "−1": 1.01, "−3": 2.36}}, "rev-vdW-DF2": {"program": "VASP, shifted towards our DFT code", "charge": 0, "energy_eV": 0.96}, "agreement": {"on_the_sign": "they agree", "spread_eV": 0.41, "spread_as_percent_of_the_mean_size": 49}}, "explaining_quantities": {"about": "These are for the first supercell, and the charges that came out stable, except those whose energy is only an estimate. Each functional relaxes from the last one's structure, and stops once it's predicted to gain under 8 meV more (16 in r²SCAN, after its first step), so distances may be a few hundredths of an Å off its own minimum, or still the last one's. One k-point can split bonds that should be equal, by as much as 6% for a soft centre in a narrow gap, and so a splitting of that size doesn't show a real distortion. A guest's move off its site may be false too. Orbitals are Kohn–Sham ones at the supercell's one k-point, which misses the band edges, and count from that functional's own valence-band top with no correction for the cell's charge, so they aren't transition levels. The nearest atoms needn't all be bonded.", "host_band_edges_on_r²SCAN+rVV10's_structure_with_the_mean_potentials_aligned": {"r²SCAN+rVV10": {"valence_band_top_eV": 0.0, "conduction_band_bottom_eV": 0.66}, "HSE06": {"valence_band_top_eV": -0.18, "conduction_band_bottom_eV": 0.66}}, "host_static_permittivity_in_r²SCAN_principal_values": [23.5, 102.9, 102.9], "r²SCAN+rVV10": {"moments_and_shares": "within VASP's atomic spheres", "nearest_atoms_of_the_replaced_atom_Å": {"Te": [3.05, 3.08, 3.11, 3.25, 3.27, 3.28]}, "by_charge": {"+1": {"is_settled": false, "nearest_atoms_Å": {"Te": [2.73, 2.73, 2.77, 2.78, 2.79, 2.85]}, "guest_off_its_site_Å": 0.34, "largest_move_of_a_host_atom_Å": 0.58, "the_cell's_moment_μB": 0, "highest_filled_orbital": {"eV": -0.27, "percent_on_the_guest": 2}, "lowest_empty_orbital": {"eV": 0.23, "percent_on_the_guest": 31}}, "0": {"nearest_atoms_Å": {"Te": [2.71, 2.75, 2.76, 2.82, 2.87, 3.05]}, "guest_off_its_site_Å": 0.29, "largest_move_of_a_host_atom_Å": 0.56, "the_cell's_moment_μB": 1, "moment_on_the_guest_μB": 0.29, "highest_filled_orbital": {"eV": -0.07, "percent_on_the_guest": 30}, "lowest_empty_orbital": {"eV": 0.31, "percent_on_the_guest": 37}}, "-1": {"is_settled": false, "nearest_atoms_Å": {"Te": [2.68, 2.7, 2.72, 2.75, 3.23, 3.23]}, "guest_off_its_site_Å": 0.27, "largest_move_of_a_host_atom_Å": 0.59, "the_cell's_moment_μB": 0, "highest_filled_orbital": {"eV": 0.0, "percent_on_the_guest": 39}, "lowest_empty_orbital": {"eV": 0.7, "percent_on_the_guest": 33}}, "-3": {"nearest_atoms_Å": {"Te": [2.64, 2.66, 2.7, 3.78], "Bi": [2.86, 2.96]}, "guest_off_its_site_Å": 1.64, "largest_move_of_a_host_atom_Å": 0.24, "the_cell's_moment_μB": 0, "highest_filled_orbital": {"eV": -0.04, "percent_on_the_guest": 31}, "lowest_empty_orbital": {"eV": 1.17, "percent_on_the_guest": 2}}}}, "HSE06": {"moments_and_shares": "Hirshfeld's and Voronoi's, in our DFT code", "nearest_atoms_of_the_replaced_atom_Å": {"Te": [3.05, 3.07, 3.09, 3.25, 3.27, 3.27]}, "by_charge": {"+1": {"nearest_atoms_Å": {"Te": [2.7, 2.71, 2.75, 2.76, 2.77, 2.83]}, "guest_off_its_site_Å": 0.37, "largest_move_of_a_host_atom_Å": 0.62, "the_cell's_moment_μB": 0, "highest_filled_orbital": {"eV": -0.25, "percent_on_the_guest": 1}, "lowest_empty_orbital": {"eV": 0.58, "percent_on_the_guest": 18}}, "0": {"nearest_atoms_Å": {"Te": [2.7, 2.74, 2.74, 2.8, 2.86, 3.05]}, "guest_off_its_site_Å": 0.3, "largest_move_of_a_host_atom_Å": 0.56, "the_cell's_moment_μB": 1, "moment_on_the_guest_μB": 0.3, "highest_filled_orbital": {"eV": -0.14, "percent_on_the_guest": 14}, "lowest_empty_orbital": {"eV": 0.64, "percent_on_the_guest": 23}}, "-1": {"nearest_atoms_Å": {"Te": [2.67, 2.69, 2.71, 2.74, 3.25, 3.26]}, "guest_off_its_site_Å": 0.28, "largest_move_of_a_host_atom_Å": 0.59, "the_cell's_moment_μB": 0, "highest_filled_orbital": {"eV": -0.14, "percent_on_the_guest": 17}, "lowest_empty_orbital": {"eV": 1.08, "percent_on_the_guest": 20}}, "-3": {"nearest_atoms_Å": {"Te": [2.65, 2.67, 2.7, 3.74], "Bi": [2.86, 2.97]}, "guest_off_its_site_Å": 1.65, "largest_move_of_a_host_atom_Å": 0.24, "the_cell's_moment_μB": 0, "highest_filled_orbital": {"eV": -0.1, "percent_on_the_guest": 18}, "lowest_empty_orbital": {"eV": 1.46, "percent_on_the_guest": 2}}}}, "DD-RSH-CAM": {"moments_and_shares": "Hirshfeld's and Voronoi's, in our DFT code", "nearest_atoms_of_the_replaced_atom_Å": {"Te": [3.05, 3.08, 3.11, 3.25, 3.27, 3.28]}, "by_charge": {"+1": {"nearest_atoms_Å": {"Te": [2.71, 2.72, 2.76, 2.77, 2.78, 2.84]}, "guest_off_its_site_Å": 0.36, "largest_move_of_a_host_atom_Å": 0.62, "the_cell's_moment_μB": 0, "highest_filled_orbital": {"eV": -0.29, "percent_on_the_guest": 1}, "lowest_empty_orbital": {"eV": 0.38, "percent_on_the_guest": 17}}, "0": {"nearest_atoms_Å": {"Te": [2.7, 2.74, 2.75, 2.81, 2.88, 3.06]}, "guest_off_its_site_Å": 0.3, "largest_move_of_a_host_atom_Å": 0.57, "the_cell's_moment_μB": 1, "moment_on_the_guest_μB": 0.34, "highest_filled_orbital": {"eV": -0.25, "percent_on_the_guest": 8}, "lowest_empty_orbital": {"eV": 0.48, "percent_on_the_guest": 24}}, "-1": {"nearest_atoms_Å": {"Te": [2.68, 2.7, 2.72, 2.75, 3.25, 3.28]}, "guest_off_its_site_Å": 0.28, "largest_move_of_a_host_atom_Å": 0.6, "the_cell's_moment_μB": 0, "highest_filled_orbital": {"eV": -0.24, "percent_on_the_guest": 10}, "lowest_empty_orbital": {"eV": 0.89, "percent_on_the_guest": 19}}, "-2": {"nearest_atoms_Å": {"Te": [2.79, 2.82, 2.91, 2.94, 3.13, 3.25]}, "guest_off_its_site_Å": 0.17, "largest_move_of_a_host_atom_Å": 0.4, "the_cell's_moment_μB": 1, "moment_on_the_guest_μB": 0.54, "highest_filled_orbital": {"eV": 0.06, "percent_on_the_guest": 15}, "lowest_empty_orbital": {"eV": 1.21, "percent_on_the_guest": 17}}, "-3": {"nearest_atoms_Å": {"Te": [2.65, 2.67, 2.72, 3.75], "Bi": [2.86, 2.97]}, "guest_off_its_site_Å": 1.65, "largest_move_of_a_host_atom_Å": 0.24, "the_cell's_moment_μB": 0, "highest_filled_orbital": {"eV": -0.15, "percent_on_the_guest": 16}, "lowest_empty_orbital": {"eV": 1.28, "percent_on_the_guest": 1}}}}}, "structure": {"host": {"relaxed_in": "r²SCAN+rVV10", "relaxed_by": "our DFT code", "cell": {"a": 4.395, "c": 31.38}, "sites": [["Bi", "6c", 0, 0, 0.3984], ["Te", "3a", 0, 0, 0], ["Te", "6c", 0, 0, 0.2137]], "starting_structure": "a measured one from the Crystallography Open Database"}, "defect_in_r²SCAN+rVV10": {"supercell_vectors_Å": [[-10.987, 3.806, 0.0], [-2.197, 6.344, -10.46], [-2.197, -8.881, -10.46]], "the_16_nearest_atoms_from_the_guest_by_charge_Å": {"+1, not settled": [["Te", -1.85, -1.08, 1.68], ["Te", 1.85, -1.08, 1.7], ["Te", -0.01, 2.14, 1.76], ["Te", -1.97, 1.14, -1.6], ["Te", 1.98, 1.18, -1.57], ["Te", 0.0, -2.34, -1.63], ["Bi", 4.37, 0.03, 0.3], ["Bi", -4.37, 0.03, 0.29], ["Bi", -2.22, 3.78, 0.32], ["Bi", 2.21, 3.79, 0.32], ["Bi", 2.2, -3.81, 0.28], ["Bi", -2.17, -3.82, 0.29], ["Bi", -2.18, -1.24, -3.82], ["Bi", 0.0, 2.57, -3.78], ["Bi", 2.22, -1.26, -3.82], ["Te", -4.37, -2.54, -1.75]], "0": [["Te", 1.87, -1.05, 1.66], ["Te", -1.92, 1.14, -1.61], ["Te", 0.01, 2.15, 1.72], ["Te", 0.04, -2.28, -1.65], ["Te", -1.95, -1.15, 1.76], ["Te", 2.15, 1.28, -1.74], ["Bi", -4.33, 0.01, 0.26], ["Bi", -2.15, -3.78, 0.26], ["Bi", -2.19, 3.77, 0.28], ["Bi", 2.22, -3.76, 0.23], ["Bi", 4.38, 0.04, 0.23], ["Bi", 2.21, 3.79, 0.26], ["Bi", -2.14, -1.22, -3.85], ["Bi", 0.03, 2.59, -3.82], ["Bi", 2.26, -1.23, -3.85], ["Te", -4.35, -2.52, -1.79]], "-1, not settled": [["Te", 1.86, -1.04, 1.63], ["Te", 0.03, 2.11, 1.67], ["Te", -1.89, 1.13, -1.59], ["Te", 0.05, -2.22, -1.63], ["Te", 2.28, 1.33, -1.86], ["Te", -2.16, -1.31, 2.01], ["Bi", -2.13, -3.72, 0.33], ["Bi", -4.29, -0.03, 0.31], ["Bi", -2.17, 3.74, 0.25], ["Bi", 2.23, -3.74, 0.21], ["Bi", 2.21, 3.76, 0.22], ["Bi", 4.37, 0.02, 0.21], ["Bi", -2.12, -1.22, -3.84], ["Bi", 0.05, 2.58, -3.83], ["Bi", 2.31, -1.23, -3.85], ["Te", -4.32, -2.51, -1.78]], "-3": [["Te", 0.81, 0.46, -2.47], ["Te", -1.44, 1.56, 1.6], ["Te", 0.69, -2.15, 1.48], ["Bi", 0.7, 2.77, -0.14], ["Bi", 2.83, -0.85, -0.17], ["Te", 3.02, 1.66, 1.55], ["Te", -1.41, -3.28, -2.32], ["Te", -3.57, 0.45, -2.35], ["Te", -3.57, -2.11, 1.43], ["Te", 0.83, 0.49, 4.37], ["Bi", -3.54, 2.87, -0.17], ["Bi", 0.8, -4.56, -0.27], ["Bi", -1.4, 1.73, -4.36], ["Bi", 0.85, -2.07, -4.37], ["Te", -1.38, 4.23, -2.27], ["Te", 3.0, -3.34, -2.33]]}}}, "notes": {"on all the methods": ["Charges from +1 to −3 were calculated, in a supercell of 50 atoms whose images lie 11.6 Å apart. There, at one mean-value k-point, away from Γ, VASP relaxed 103 defect structures with PBEsol, and then, with r²SCAN+rVV10, the best at each charge that the defect held. A relaxation stops, often at its first step in the second functional, once it is predicted to gain under 4 meV more in the first or 8 meV in the second (16 after its first step), and that gain is counted. One that runs out of steps may have up to 50 meV left. The size correction (after Kumagai and Oba) uses a static permittivity of 23 to 103 by axis. Of the structures in PBEsol, 60 began from random distortions, at charges of +1, 0, −1, −2 and −3. Where PBEsol left other forms near the best there, the lowest few were relaxed in r²SCAN+rVV10 too. Last, six in PBEsol began from the best structure of a nearby charge. That stage found no clearly lower state that is counted.", "Only the nearest neighbours are listed, so longer bonds may be left out.", "Every value leaves out spin–orbit coupling, which in r²SCAN+rVV10 narrows the host's gap by 0.60 eV (88%).", "The host was relaxed with its symmetry kept. On a coarser k-mesh that both codes took, VASP's gap with the supercell's PAW files differs from our DFT code's in HSE06 by −0.060 eV (−7.1%), and in DD-RSH-CAM by −0.023 eV (−3.4%). The conduction-band bottom is set by our DFT code's gap, so depths below it from VASP's cells would change by as much against VASP's own.", "DD-RSH-CAM's share of exact exchange comes from the electronic permittivity in r²SCAN, and wasn't made self-consistent. Fitted to the screening in the random-phase approximation on r²SCAN's bands, its inverse range is 1.16 Å⁻¹.", "Spin–orbit coupling closes the host's gap in r²SCAN, or nearly does, and may invert its bands, so that gap's change may understate how far the edges move.", "The search can still miss a lower structure. In 91 settled defects of a random sample, twelve further random starting structures at each charge that they held lowered the least energy at some Fermi level by over 0.1 eV in 11, in r²SCAN's first supercell. The median of those falls was 0.4 eV (17% of the gap), and the largest 1.9 eV. Counting unstable charges too, 27 of 424 states fell by over 0.1 eV. This record's values include no such further random structures.", "To scale any error here, 0.1 eV is 12% of this crystal's gap in HSE06. The tests and other runs of ours that the methods' notes cite mostly used earlier builds of the programs."], "on r²SCAN+rVV10": ["Aligned by the mean electrostatic potential, HSE06's valence-band top lies 0.18 eV below r²SCAN+rVV10's, and its conduction-band bottom level with r²SCAN+rVV10's, whose gap is 0.66 eV with the supercell's settings. Unless it is said below, a deep level stays put while those edges move, so its depth changes by that edge's shift.", "With r²SCAN+rVV10, VASP also relaxed the states that are stable or nearly so in a larger supercell, of 95 atoms whose images lie 15.2 Å apart, and corrected them likewise. That changed their energies by −0.34 eV at +1, −0.28 eV at 0, −0.09 eV at −1, −0.09 eV at −2 and −0.01 eV at −3. In that cell they and the perfect crystal were last relaxed with four k-points in place of one, which by itself changed their energies by up to 0.25 eV. The results include those changes, while the structures and the relaxation that follows a capture are the first cell's. Any other charge takes the change of the nearest one that was repeated. Counting from the valence-band top, the first cell alone gave (+1/0) at 0.25 eV; (0/−1) at 0.32 eV; (−1/−3) at 0.65 eV. Not all of that is settled. A still larger cell might move (0/−1) and the formation energy by up to as much again, either way.", "The level (−1/−3) takes more than one electron at once, but there the charge −2 lies 0.08 eV higher, so near that a negative U isn't shown.", "At a charge of −1, it has 6 Te at 2.68 to 3.23 Å, where Bi had 6 Te at 3.06 to 3.26 Å, and lies 0.3 Å off the site. At a charge of 0, with one unpaired electron and 61% of the atoms' spin on one Pd and one Te, it has 6 Te at 2.71 to 3.05 Å, where Bi had 6 Te at 3.06 to 3.26 Å, and lies 0.3 Å off the site. At a charge of +1, it has 6 Te at 2.73 to 2.85 Å, where Bi had 6 Te at 3.06 to 3.26 Å, and lies 0.3 Å off the site. At a charge of −3, it has 3 Te at 2.64 to 2.70 Å and 2 Bi at 2.86 to 2.96 Å, where Bi had 6 Te at 3.06 to 3.26 Å (of which 3 Te are now 4.25 to 4.39 Å away), and lies 1.6 Å off the site.", "At a charge of −1 the defect can capture a hole from the valence-band top, which frees 0.51 eV. The atoms then move, by 5.7 amu^½ Å in mass-weighted distance, and give 0.21 eV to phonons, so the emission peaks at 0.30 eV. Of that relaxation, 0.04 eV is the correction for the cell's size, mostly for the ions' polarisation beyond it. The motion and its forces are only those within the cell. By the forces that set off that motion, the phonons' mean energy is 8 meV, and so the Huang–Rhys factor is 25. That makes the band 0.10 eV wide at half its height in the cold, and 0.24 eV at 300 K. The two states' parabolas cross 0.11 eV up, which is the classical barrier to capture without light. Any error in HSE06's gap passes into these energies. Stiff modes rule the phonons' mean energy, so the Huang–Rhys factor is a lower bound. This isn't the light of a transition within Pd's own d or f shells, which wasn't calculated. In our tests of an earlier version of this method in GaN, emission peaks were 0.15 to 0.9 eV too low, or 4 to 26% of its gap.", "Where Pd has a partly filled d or f shell, its levels are less sure, since r²SCAN misplaces such a shell. The spin isn't settled, since in the first supercell, with two unpaired electrons the charge of −1 lies only about 0.14 eV higher than with none. That near the conduction-band bottom, and at so high a charge, (−1/−3) may not lie in the gap at all, given the error of the correction for the cell's size.", "These numbers aren't settled, and are only for information. With the Fermi level at the valence-band top, the formation energy came out at 0.92 eV at a charge of +1. Counted from the valence-band top, the runs put the level (+1/0) at 0.31 eV.", "The energy at a charge of +1 and the levels beside it aren't settled, since they turn on whether one of its orbitals shifts with a band edge from r²SCAN to HSE06.", "The chemical potentials rest on energies at 0 K in r²SCAN+rVV10, by our DFT code, of the elements, the host and any competing phases, each relaxed within its symmetry and searched for lower magnetic states in small cells. Those phases were picked from lists of known and predicted crystals by earlier calculations and learned potentials' estimates, so one may have been missed. Unmeasured cells that seem to be only the host with a little of the guest weren't counted."], "on HSE06": ["Our DFT code then relaxed the perfect cell and seven of the defect's structures in HSE06, on the same lattice but without dispersion forces. The perfect cell's atoms moved by up to 0.03 Å, which gained 0.03 eV, and the defect's structures were given the same moves beforehand. The valence-band top and the gap of 0.86 eV are HSE06's by our DFT code for the crystal's own cell, whose atoms were relaxed likewise, but on a k-mesh and with its symmetry kept. That widened the gap by 0.02 eV.", "At each structure's end our DFT code searched for a lower electronic state, with the net spin free. The atoms were held in that search, so it can miss a state that is lower only once they have moved. For the states that count it found none more than 0.03 eV lower.", "With r²SCAN+rVV10, VASP also relaxed the states that are stable or nearly so in a larger supercell, of 95 atoms whose images lie 15.2 Å apart, and corrected them likewise. That changed their energies by −0.34 eV at +1, −0.28 eV at 0, −0.09 eV at −1, −0.09 eV at −2 and −0.01 eV at −3. In that cell they and the perfect crystal were last relaxed with four k-points in place of one, which by itself changed their energies by up to 0.25 eV. HSE06 wasn't run in that cell, and its energies at those charges are given the same changes. A still larger cell might move a level by up to as much again, either way. Any other charge takes the change of the nearest one that was repeated.", "As the Fermi level rises through the gap, the defect's charge goes from +1 to 0, then −1, then −3. (+1/0) lies 0.28 eV above the valence-band top and 0.58 eV below the conduction-band bottom. (0/−1) lies 0.39 eV above the valence-band top and 0.48 eV below the conduction-band bottom. (−1/−3) lies 0.68 eV above the valence-band top and 0.19 eV below the conduction-band bottom. It takes more than one electron at once (negative U), and there the charge −2 lies 0.12 eV higher.", "Counting from the valence-band top, the study from r²SCAN+rVV10's energies, in HSE06's gap of 0.84 eV on r²SCAN's structure, has (+1/0) at 0.31 eV; (0/−1) at 0.51 eV; (−1/−3) at 0.69 eV. Not all of that study's levels are settled.", "At a charge of −1, it has 6 Te at 2.67 to 3.26 Å, where Bi had 6 Te at 3.05 to 3.25 Å, and lies 0.3 Å off the site. At a charge of 0, with one unpaired electron and 57% of the atoms' spin on one Pd and one Te, it has 6 Te at 2.70 to 3.05 Å, where Bi had 6 Te at 3.05 to 3.25 Å, and lies 0.3 Å off the site. At a charge of +1, it has 6 Te at 2.70 to 2.83 Å, where Bi had 6 Te at 3.05 to 3.25 Å, and lies 0.4 Å off the site. At a charge of −3, it has 3 Te at 2.65 to 2.70 Å and 2 Bi at 2.86 to 2.97 Å, where Bi had 6 Te at 3.05 to 3.25 Å (of which 3 Te are now 4.29 to 4.42 Å away), and lies 1.6 Å off the site.", "The defect's own relaxation in HSE06 gained 0.02 eV at +1, 0.02 eV at 0, 0.03 eV at −1, 0.04 eV at −2 and 0.02 eV at −3.", "At a charge of 0 the defect can capture an electron from the conduction-band bottom, which frees 0.48 eV. The atoms then move, by 6.2 amu^½ Å in mass-weighted distance, and give 0.34 eV to phonons. Of that relaxation, 0.04 eV is the correction for the cell's size, mostly for the ions' polarisation beyond it. The motion and its forces are only those within the cell. By the forces that set off that motion, the phonons' mean energy is 9 meV. Any error in HSE06's gap passes into these energies. This isn't the light of a transition within Pd's own d or f shells, which wasn't calculated. This hybrid's light, as it's calculated here, wasn't checked against measurement. In r²SCAN+rVV10 a larger supercell with four k-points makes the relaxation energy 40% lower. If the defect's level is nearly degenerate, those four can hide a real Jahn–Teller distortion, and that cell's value may itself be too low. Neither cell's value is known to be right. This capture's own is the first cell's, so it and the distance, Huang–Rhys factor, barrier and emission that go with it can't be trusted. The zero-phonon line doesn't depend on it.", "Where Pd has a partly filled d or f shell, its levels are less sure, since its starting structures and spins come from semilocal functionals, and a hybrid too can misplace such a shell. That near the conduction-band bottom, and at so high a charge, (−1/−3) may not lie in the gap at all, given the error of the correction for the cell's size.", "The charge 0 is stable by only 0.05 eV, which is within this method's error, so it may not be stable at all."], "on DD-RSH-CAM": ["Our DFT code then relaxed the perfect cell and seven of the defect's structures in DD-RSH-CAM, on the same lattice but without dispersion forces. The perfect cell's atoms hardly moved. The valence-band top and the gap of 0.70 eV are DD-RSH-CAM's by our DFT code for the crystal's own cell, whose atoms were relaxed likewise, but on a k-mesh and with its symmetry kept. That hardly changed the gap. DD-RSH-CAM's share of exact exchange falls from 100% at short range to 4% at long range, which is the inverse of the crystal's electronic permittivity, and is half way between at 0.4 Å.", "At each structure's end our DFT code searched for a lower electronic state, with the net spin free. The atoms were held in that search, so it can miss a state that is lower only once they have moved. For the states that count it found none more than 0.03 eV lower.", "With r²SCAN+rVV10, VASP also relaxed the states that are stable or nearly so in a larger supercell, of 95 atoms whose images lie 15.2 Å apart, and corrected them likewise. That changed their energies by −0.34 eV at +1, −0.28 eV at 0, −0.09 eV at −1, −0.09 eV at −2 and −0.01 eV at −3. In that cell they and the perfect crystal were last relaxed with four k-points in place of one, which by itself changed their energies by up to 0.25 eV. DD-RSH-CAM wasn't run in that cell, and its energies at those charges are given the same changes. A still larger cell might move a level by up to as much again, either way. Any other charge takes the change of the nearest one that was repeated.", "As the Fermi level rises through the gap, the defect's charge goes from +1 to 0, then −1, then −2, then −3. (+1/0) lies 0.09 eV above the valence-band top and 0.60 eV below the conduction-band bottom. (0/−1) lies 0.23 eV above the valence-band top and 0.46 eV below the conduction-band bottom. (−1/−2) lies 0.54 eV above the valence-band top and 0.15 eV below the conduction-band bottom. (−2/−3) lies 0.57 eV above the valence-band top and 0.12 eV below the conduction-band bottom.", "Counting from the valence-band top, the study from r²SCAN+rVV10's energies, in HSE06's gap of 0.8 eV, has (+1/0) at 0.31 eV; (0/−1) at 0.51 eV; (−1/−3) at 0.69 eV. That puts (+1/0) 0.53 eV, (0/−1) 0.33 eV and (−1/−3) 0.16 eV below HSE06's conduction-band bottom. Not all of that study's levels are settled.", "At a charge of −1, it has 5 Te at 2.68 to 3.25 Å, where Bi had 6 Te at 3.06 to 3.26 Å (of which 1 Te is now 3.28 Å away), and lies 0.3 Å off the site. At a charge of 0, with one unpaired electron and 60% of the atoms' spin on one Pd and one Te, it has 6 Te at 2.70 to 3.06 Å, where Bi had 6 Te at 3.06 to 3.26 Å, and lies 0.3 Å off the site. At a charge of −2, with one unpaired electron and 54% of the atoms' spin on one Pd, it has 6 Te at 2.79 to 3.25 Å, where Bi had 6 Te at 3.06 to 3.26 Å. At a charge of +1, it has 6 Te at 2.71 to 2.84 Å, where Bi had 6 Te at 3.06 to 3.26 Å, and lies 0.4 Å off the site. At a charge of −3, it has 3 Te at 2.65 to 2.72 Å and 2 Bi at 2.86 to 2.97 Å, where Bi had 6 Te at 3.06 to 3.26 Å (of which 3 Te are now 4.29 to 4.42 Å away), and lies 1.6 Å off the site.", "The defect's own relaxation in DD-RSH-CAM gained 0.01 eV at +1, 0.01 eV at 0, 0.02 eV at −1, 0.06 eV at −2 and 0.01 eV at −3.", "At a charge of 0 the defect can capture an electron from the conduction-band bottom, which frees 0.46 eV. The atoms then move, by 6.1 amu^½ Å in mass-weighted distance, and give 0.32 eV to phonons. Of that relaxation, 0.04 eV is the correction for the cell's size, mostly for the ions' polarisation beyond it. The motion and its forces are only those within the cell. By the forces that set off that motion, the phonons' mean energy is 9 meV. Any error in DD-RSH-CAM's gap passes into these energies. This isn't the light of a transition within Pd's own d or f shells, which wasn't calculated. This hybrid's light, as it's calculated here, wasn't checked against measurement. In r²SCAN+rVV10 a larger supercell with four k-points makes the relaxation energy 40% lower. If the defect's level is nearly degenerate, those four can hide a real Jahn–Teller distortion, and that cell's value may itself be too low. Neither cell's value is known to be right. This capture's own is the first cell's, so it and the distance, Huang–Rhys factor, barrier and emission that go with it can't be trusted. The zero-phonon line doesn't depend on it.", "Where Pd has a partly filled d or f shell, its levels are less sure, since its starting structures and spins come from semilocal functionals, and a hybrid too can misplace such a shell. That near the conduction-band bottom, and at so high a charge, (−1/−2) and (−2/−3) may not lie in the gap at all, given the error of the correction for the cell's size.", "The charges 0 and −2 are stable by 0.07 eV at most, which is within this method's error, so they may not all be stable. The level (+1/0) lies so near the valence-band top that the charge +1 may not be stable."]}, "run_times": ["HSE06 single point, with a search for lower states, in our DFT code, 2 runs (50 atoms): 196 to 1,042 s each on 8 vCPUs (AMD EPYC, Intel Xeon).", "HSE06 relaxation, with a search for lower states, in our DFT code, 8 runs (50 atoms): 404 to 1,076 s each on 8 vCPUs (AMD EPYC, Intel Xeon).", "HSE06 band edges of the host in our DFT code, 2 runs (5 atoms): 12 to 23 s each on 16 vCPUs (AMD EPYC, Intel Xeon).", "HSE06 relaxation of the host's own cell in our DFT code (5 atoms): 56 s on 8 vCPUs (Intel Xeon).", "DD-RSH-CAM single point, with a search for lower states, in our DFT code, 2 runs (50 atoms): 251 to 751 s each on 8 vCPUs (AMD EPYC, Intel Xeon).", "DD-RSH-CAM relaxation, with a search for lower states, in our DFT code, 8 runs (50 atoms): 378 to 2,680 s each on 8 vCPUs (Intel Xeon).", "DD-RSH-CAM band edges of the host in our DFT code (5 atoms): 26 s on 16 vCPUs (Intel Xeon).", "DD-RSH-CAM relaxation of the host's own cell in our DFT code (5 atoms): 15 s on 8 vCPUs (AMD EPYC).", "HSE06 single point of a reference in our DFT code, 2 runs (1 to 2 atoms): 12 to 48 s each on 8 vCPUs (AMD EPYC, Intel Xeon).", "r²SCAN+rVV10 single point, with a search for lower states, in our DFT code, 5 runs (50 atoms): 72 to 180 s each on 8 vCPUs (AMD EPYC, Intel Xeon).", "r²SCAN+rVV10 single point of a reference in our DFT code, 2 runs (1 to 2 atoms): 4 s each on 8 vCPUs (AMD EPYC, Intel Xeon)."]}